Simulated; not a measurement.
{"formula": "CuPdIrS4", "space_group": "Imma", "property": "relaxed structure and formation energy", "method": {"name": "r²SCAN", "program": "dft", "known_error": "On compounds other than oxides and halides in our tests, it missed measured formation enthalpies by 0.06 eV per atom and volumes by 1.6% on average. Its competing phases and elements may have used any of our builds. Put on one zero, their energies agreed within 0.13 meV per atom in nine of ten, but about one magnetic run in fifty ended in another state."}, "notes": ["A learned potential took the relaxation's first steps, and DFT finished it. No distortion of lower symmetry was looked for, except any that an order of spins or orbitals brings, so the crystal may be unstable against one.", "The values with spin–orbit coupling rest on a further run, with no atom moved. All the others leave it out.", "The hull is built from a list of measured and predicted phases of these elements, in the same method. Most of those were relaxed by a learned potential and then loosely by DFT, which in a few left the potential's cell as it was.", "In our tests the cohesive energies of 22 transition metals missed by 0.4 eV per atom on average, and a compound carries its elements' errors in proportion.", "A label such as S1 counts that element's sites, in the structure's order.", "Our list of phases has no other structure of this formula, so none was compared.", "r²SCAN puts Cu's and Ag's filled d levels too high, so such a compound's gap is typically 0.6 to 1.1 eV too narrow, and can close."], "caution": "Some of these results are doubtful; see the notes after them.", "values": {"formation_energy_eV_per_atom": -0.443, "energy_above_hull_meV_per_atom": 25, "cohesive_energy_eV_per_atom": 4.29, "band_gap_eV": 0.0, "states_at_fermi_level_per_eV_per_atom": 0.12, "unenhanced_sommerfeld_coefficient_mJ_per_K2_per_mol_of_atoms": 0.29, "density_g_per_cm3": 6.72, "volume_Å3_per_atom": 17.32, "magnetic_order": "none", "formation_energy_with_spin_orbit_eV_per_atom": -0.445, "band_gap_with_spin_orbit_eV": 0.0, "states_at_fermi_level_with_spin_orbit_per_eV_per_atom": 0.13, "dimensions_of_bonding": 3, "is_polar": false, "nearest_neighbours_Å": {"Cu–S": 2.3, "Ir–S": 2.37, "Pd–S": 2.4}, "neighbours": {"Cu": "4 S (2 at 2.30 and 2 at 2.31 Å) [CuS₄ tetrahedron]", "Pd": "6 S (4 at 2.40 and 2 at 2.41 Å) [PdS₆ octahedron, angles 85 to 95°]", "Ir": "6 S at 2.37 Å [IrS₆ octahedron, angles 84 to 96°]", "S1": "1 Cu at 2.30 Å, 1 Ir at 2.37 Å and 2 Pd at 2.40 Å", "S2": "1 Cu at 2.31 Å, 2 Ir at 2.37 Å and 1 Pd at 2.41 Å"}, "shortest_distances_of_other_pairs_Å": {"Pd–Pd": 3.49, "Pd–Ir": 3.5, "Ir–Ir": 3.52}, "lowest_mixture_of_other_formulas": [{"formula": "CuIrS3", "space_group": "Cmc2_1", "share_of_atoms": 0.714, "formation_energy_eV_per_atom": -0.469, "structure_is_from": "our own calculations"}, {"formula": "PdS", "space_group": "P4_2/m", "share_of_atoms": 0.286, "formation_energy_eV_per_atom": -0.467, "structure_is_from": "the Materials Project"}], "energy_above_that_mixture_meV_per_atom": 25}, "structure": {"cell": {"a": 6.979, "b": 7.039, "c": 9.87}, "sites": [["Cu", "4e", 0, 0.25, 0.6256], ["Pd", "4c", 0.25, 0.25, 0.25], ["Ir", "4a", 0, 0, 0], ["S", "8h", 0, 0.0157, 0.2396], ["S", "8i", 0.2273, 0.25, 0.0066]], "relaxed_in": "r²SCAN", "before_relaxation": {"source": "a calculated one from the Alexandria database", "space_group": "Imma", "cell": {"a": 7.031, "b": 7.107, "c": 9.951}, "sites": [["Cu", "4e", 0, 0.25, 0.6269], ["Pd", "4c", 0.25, 0.25, 0.25], ["Ir", "4a", 0, 0, 0], ["S", "8h", 0, 0.0163, 0.2386], ["S", "8i", 0.2255, 0.25, 0.0065]]}}, "notes_on_the_results": {"notes": ["The states at the Fermi level are averaged over about 0.1 eV. Its bands overlap so little that this average may be what gives it most of them, so they and the Sommerfeld coefficient are only rough.", "Through its 4 S, Cu shares corners with 6 Pd and 6 Ir. Through its 6 S, Pd shares edges with 2 Pd and 4 Ir, and corners with 6 Cu. Through its 6 S, Ir shares edges with 4 Pd and 2 Ir, and corners with 6 Cu.", "The formation energy is relative to fcc Cu, fcc Pd (ferromagnetic in r²SCAN, unlike the real metal; the moments lower that metal by about 10 meV per Pd atom), fcc Ir and orthorhombic S₈.", "The relaxed crystal is itself among the listed phases, one from Alexandria.", "No lower state came from starting with parallel or opposed spins.", "It has no gap, as the valence and conduction bands overlap, by at least 0.13 eV.", "With spin–orbit coupling it has no gap, as the valence and conduction bands overlap by at least 0.07 eV. Without it there is none, as they overlap by at least 0.13 eV. The two overlaps come from different k-points, so a change in them needn't all be the coupling's."]}, "run_times": {"relaxation_and_ground_state": ["The learned potential PET-MAD, first guess at the structure, which DFT may not use (14 atoms): 11 s on 4 vCPUs (Intel Xeon).", "r²SCAN single point, 6 runs (14 atoms): from 7 s (128 k-points, light settings) to 21 s (5×5×5 k-mesh, spin-polarised, light settings) on 4 vCPUs (AMD EPYC), summing to 84 s.", "r²SCAN single point, 6 runs: from 11 s (14 atoms, 7×7×7 k-mesh) to 30 s (28 atoms, 64 k-points, spin-polarised, light settings) on 16 vCPUs (AMD EPYC), summing to 2.0 min.", "r²SCAN relaxation, 2 runs (14 atoms): 7 s (72 k-points, 4 steps) and 9 s (180 k-points, 2 steps) on 16 vCPUs (AMD EPYC).", "r²SCAN single point with band energies, 3 runs (14 atoms, 192 k-points): from 9 s (bands at 32 k-points) to 27 s (bands at 541 k-points) on 16 vCPUs (AMD EPYC), summing to 53 s.", "r²SCAN single point with band energies (14 atoms, 192 k-points, bands at 25 k-points): 21 s on 4 vCPUs (AMD EPYC).", "r²SCAN single point with density of states (14 atoms, 75 k-points, 600-point k-mesh for the density of states): 13 s on 16 vCPUs (AMD EPYC).", "r²SCAN+SOC single point with density of states (14 atoms, 75 k-points, 600-point k-mesh for the density of states): 2.2 min on 16 vCPUs (AMD EPYC).", "r²SCAN+SOC single point with band energies (14 atoms, 75 k-points, bands at 12 k-points): 15 s on 16 vCPUs (AMD EPYC).", "Together these used 1.7 vCPU-hours."]}}